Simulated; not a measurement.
{"formula": "Sc8As3NS3", "space_group": "R-3m", "property": "relaxed structure and formation energy", "method": {"name": "r²SCAN", "program": "dft", "known_error": "On compounds other than oxides and halides in our tests, it missed measured formation enthalpies by 0.06 eV per atom and volumes by 1.6% on average. Its competing phases and elements may have used any of our builds. Put on one zero, their energies agreed within 0.13 meV per atom in nine of ten, but about one magnetic run in fifty ended in another state."}, "notes": ["A learned potential took the relaxation's first steps, and DFT finished it. No distortion of lower symmetry was looked for, except any that an order of spins or orbitals brings, so the crystal may be unstable against one.", "The hull is built from a list of measured and predicted phases of these elements, in the same method. Most of those were relaxed by a learned potential and then loosely by DFT, which in a few left the potential's cell as it was.", "In our tests the cohesive energies of 22 transition metals missed by 0.4 eV per atom on average, and a compound carries its elements' errors in proportion.", "The states at the Fermi level are averaged over about 0.1 eV.", "A label such as Sc1 counts that element's sites, in the structure's order.", "Our list of phases has no other structure of this formula, so none was compared."], "values": {"formation_energy_eV_per_atom": -1.697, "energy_above_hull_meV_per_atom": 104, "cohesive_energy_eV_per_atom": 5.33, "band_gap_eV": 0.0, "states_at_fermi_level_per_eV_per_atom": 0.56, "unenhanced_sommerfeld_coefficient_mJ_per_K2_per_mol_of_atoms": 1.33, "density_g_per_cm3": 3.99, "volume_Å3_per_atom": 19.26, "magnetic_order": "none", "dimensions_of_bonding": 3, "is_polar": false, "nearest_neighbours_Å": {"Sc–N": 2.31, "Sc–S": 2.62, "Sc–As": 2.63}, "neighbours": {"Sc1": "3 S at 2.62 Å, 3 As at 2.63 Å and 12 Sc (3 at 3.70, 6 at 3.71 and 3 at 3.78 Å) [ScS₃As₃ octahedron]", "Sc2": "1 N at 2.31 Å, 2 S at 2.62 Å, 2 As at 2.66 Å and 8 Sc (4 at 3.25 to 3.28 and 4 at 3.70 to 3.78 Å)", "As": "6 Sc (2 at 2.63 and 4 at 2.66 Å)", "N": "6 Sc at 2.31 Å", "S": "6 Sc at 2.62 Å"}, "lowest_mixture_of_other_formulas": [{"formula": "ScS", "space_group": "P6_3/mmc", "share_of_atoms": 0.307, "formation_energy_eV_per_atom": -2.123, "structure_is_by_analogy": true}, {"formula": "Sc3As2S", "space_group": "Immm", "share_of_atoms": 0.28, "formation_energy_eV_per_atom": -1.797, "structure_is_from": "OQMD"}, {"formula": "Sc3As2", "space_group": "Pnma", "share_of_atoms": 0.267, "formation_energy_eV_per_atom": -1.324, "structure_is_from": "the Materials Project"}, {"formula": "Sc6N5", "space_group": "C2/m", "share_of_atoms": 0.147, "formation_energy_eV_per_atom": -2.002, "structure_is_from": "Alexandria"}], "energy_above_that_mixture_meV_per_atom": 104}, "structure": {"cell": {"a": 7.394, "c": 18.301}, "sites": [["Sc", "6c", 0, 0, 0.2507], ["Sc", "18h", 0.1477, 0.8523, 0.0721], ["As", "9d", 0.5, 0, 0.5], ["N", "3a", 0, 0, 0], ["S", "9e", 0.5, 0, 0]], "relaxed_in": "r²SCAN", "before_relaxation": {"source": "a calculated one from the Alexandria database", "space_group": "R-3m", "cell": {"a": 7.413, "c": 18.416}, "sites": [["Sc", "6c", 0, 0, 0.2514], ["Sc", "18h", 0.1473, 0.8527, 0.0715], ["As", "9d", 0.5, 0, 0.5], ["N", "3a", 0, 0, 0], ["S", "9e", 0.5, 0, 0]]}}, "notes_on_the_results": {"notes": ["Through its 3 As and 3 S, Sc1 shares edges with 12 Sc, and corners with 6 Sc (Sc–S/As–Sc 180°). Through its 2 As, 1 N and 2 S, Sc2 shares edges with 8 Sc, and corners with 9 Sc (Sc–S/As/N–Sc 103 to 180°).", "The formation energy is relative to hcp Sc (ferromagnetic in r²SCAN, unlike the real metal; the moments lower that metal by about 40 meV per Sc atom), black As (not its usual form), N₂ molecules and orthorhombic S₈.", "No lower state came from starting with parallel or opposed spins. The first, coarse run had moments, which died in the relaxation."]}, "run_times": {"relaxation_and_ground_state": ["The learned potential PET-MAD, first guess at the structure, which DFT may not use (15 atoms): 12 s on 4 vCPUs (Intel Xeon).", "r²SCAN single point, 7 runs (15 atoms): from 14 s (3×3×3 k-mesh, spin-polarised) to 40 s (5×5×5 k-mesh, spin-polarised, light settings) on 4 vCPUs (Intel Xeon), summing to 2.9 min.", "r²SCAN single point, 5 runs: from 8 s (15 atoms, 7×7×7 k-mesh) to 22 s (15 atoms, 5×5×5 k-mesh, spin-polarised, light settings) on 16 vCPUs, summing to 65 s.", "r²SCAN relaxation, 2 runs (15 atoms, 5×5×5 k-mesh, spin-polarised, 5 steps): 17 to 26 s each on 16 vCPUs.", "r²SCAN single point with band energies (15 atoms, 196 k-points, bands at 101 k-points): 33 s on 16 vCPUs (Intel Xeon).", "Together these used 50 vCPU-minutes."]}}